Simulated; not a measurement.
{"formula": "TlBa5I5", "space_group": "C2/m", "property": "plasma frequency and Fermi velocity", "method": {"name": "r²SCAN+rVV10", "program": "The DFT code and BoltzTraP2 26.3.1", "known_error": "In our tests on 28 metals, its plasma frequencies missed the measured ones by 13% in the median and were mostly too high, most of all in the magnets Fe and FeSn, at 1.7 and 2.6 times the measured."}, "notes": ["BoltzTraP2 interpolated the bands from 826 irreducible k-points. The sums over the Fermi surface are at 300 K, without spin–orbit coupling. The plasma frequency is Drude's, unscreened. All electrons are taken to have one mean free path λ, which isn't calculated. Correlations that make electrons heavier are left out."], "caution": "Some of these results are doubtful; see the notes after them.", "structure": {"cell": {"a": 15.796, "b": 6.996, "c": 10.047, "beta": 109.01}, "sites": [["Tl", "2a", 0, 0, 0], ["Ba", "2b", 0, 0.5, 0], ["Ba", "4i", 0.157, 0, 0.8417], ["Ba", "4i", 0.1553, 0, 0.3175], ["I", "2c", 0, 0, 0.5], ["I", "4i", 0.321, 0, 0.6594], ["I", "4i", 0.3341, 0, 0.1766]], "relaxed_in": "r²SCAN+rVV10", "starting_structure": "a calculated one from the Alexandria database"}, "values": {"plasma_frequency_eV": 0.66, "rms_fermi_velocity_1e5_m_per_s": 2.04, "resistivity_times_mean_free_path_1e-16_ohm_m2": 253, "lowest_plasma_frequency_eV": 0.61, "highest_plasma_frequency_eV": 0.7, "resistivity_times_mean_free_path_along_best_axis_1e-16_ohm_m2": 222, "resistivity_times_mean_free_path_along_worst_axis_1e-16_ohm_m2": 320}, "ground_state": {"method": "r²SCAN+rVV10", "program": "dft", "energy_above_hull_meV_per_atom": 23, "magnetic_order": "none"}, "notes_on_the_results": {"notes": ["The plasma frequency is 0.70 eV along b, 0.66 at 5° from the normal to the bc plane and 0.61 at 5° from c, with a root mean square of 0.66. On their own k-mesh, these sums have 0.19 states per eV and atom at the Fermi level.", "The resistivity times λ is 222 × 10⁻¹⁶ Ω m² along b, 237 at 17° from the normal to the bc plane and 320 at 17° from c, with a harmonic mean of 253.", "In this method it has few carriers, whose number rests on a slight overlap of the bands, so these figures are only rough.", "The remaining notes are on the crystal's structure and ground state.", "Spin–orbit coupling takes the ground state's density of states at the Fermi level from 0.21 to 0.26 per eV per atom."]}, "run_times": {"this_property": ["r²SCAN+rVV10 single point with band energies, 7 runs (11 atoms, 100 k-points): from 20 s (bands at 53 k-points) to 97 s (bands at 320 k-points) on 16 vCPUs (Intel Xeon), summing to 6.0 min.", "BoltzTraP2, band interpolation and Boltzmann transport, 4 runs (11 atoms, 6 bands): from 2 s (53 irreducible k-points) to 4 s (826 irreducible k-points) on 4 vCPUs (Intel Xeon), summing to 10 s.", "Together these used 96 vCPU-minutes."]}}